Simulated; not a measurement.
{"formula": "RbVF4", "space_group": "C2/c", "property": "relaxed structure and formation energy", "method": {"name": "r²SCAN+U (U = 1 eV on V)", "program": "dft", "known_error": "On oxides and halides with a U in our tests, it missed measured formation enthalpies by 0.03 eV per atom and volumes by 1% on average. Its competing phases and elements may have used any of our builds. Put on one zero, their energies agreed within 0.13 meV per atom in nine of ten, but about one magnetic run in fifty ended in another state."}, "notes": ["A learned potential took the relaxation's first steps, and DFT finished it. No distortion of lower symmetry was looked for, except any that an order of spins or orbitals brings, so the crystal may be unstable against one.", "The hull is built from a list of measured and predicted phases of these elements, in the same method. Most of those were relaxed by a learned potential and then loosely by DFT, which in a few left the potential's cell as it was.", "The energies of the metals with a U, and of O₂, F₂ and Cl₂, each have a shift that is fitted to measured formation enthalpies.", "In our tests on fluorides of Cr and Co, the method favoured the metal's higher valence by about 0.2 eV per metal atom, which bears on the energy above the hull.", "A label such as F1 counts that element's sites, in the structure's order.", "The formation energy is relative to bcc Rb, V's fitted energy and F₂'s fitted energy.", "In our tests on five chlorides and bromides, the gap in r²SCAN with a U was up to 1.5 eV too narrow. We have tested no fluoride, whose gap may be several eV too narrow.", "r²SCAN+U can choose the wrong magnetic order, or give one to a crystal that really has none."], "caution": "Some of these results are doubtful; see the notes after them.", "values": {"formation_energy_eV_per_atom": -3.209, "energy_above_hull_meV_per_atom": 6, "band_gap_eV": 1.73, "gap_is_direct": false, "least_direct_gap_eV": 1.74, "density_g_per_cm3": 3.85, "volume_Å3_per_atom": 15.26, "magnetic_order": "ferromagnetic", "kind_of_order_is_decided_in_this_method": false, "net_moment_μB_per_formula_unit": 2.0, "dimensions_of_bonding": 3, "is_polar": false, "nearest_neighbours_Å": {"V–F": 1.89, "Rb–F": 2.84}, "neighbours": {"Rb": "10 F at 2.84 to 3.23 Å [4 more F at 3.77 to 3.82 Å]", "V": "6 F (2 at 1.89, 2 at 1.93 and 2 at 2.01 Å) [VF₆ octahedron]", "F1": "1 V at 1.89 Å and 4 Rb at 2.84 to 3.17 Å", "F2": "2 V at 1.93 and 2.01 Å (147° apart) and 1 Rb at 3.23 Å"}, "shortest_distances_of_other_pairs_Å": {"Rb–Rb": 3.7, "V–V": 3.78}, "lowest_mixture_of_other_formulas": [{"formula": "RbV2F7", "space_group": "C2/c", "share_of_atoms": 0.556, "formation_energy_eV_per_atom": -3.204, "structure_is_by_analogy": true}, {"formula": "Rb2VF5", "space_group": "P4/mmm", "share_of_atoms": 0.444, "formation_energy_eV_per_atom": -3.19, "structure_is_by_analogy": true}], "energy_above_that_mixture_meV_per_atom": -11}, "structure": {"cell": {"a": 13.778, "b": 5.371, "c": 5.307, "beta": 111.15}, "sites": [["Rb", "4e", 0, 0.2402, 0.25], ["V", "4c", 0.25, 0.25, 0], ["F", "8f", 0.1043, 0.2937, 0.8442], ["F", "8f", 0.2305, 0.0713, 0.2942]], "relaxed_in": "r²SCAN+U (U = 1 eV on V)", "before_relaxation": {"source": "a calculated one from the Open Quantum Materials Database", "space_group": "C2/c", "cell": {"a": 13.461, "b": 5.221, "c": 5.181, "beta": 111.11}, "sites": [["Rb", "4e", 0, 0.2329, 0.25], ["V", "4c", 0.25, 0.25, 0], ["F", "8f", 0.1009, 0.2944, 0.8385], ["F", "8f", 0.2297, 0.0772, 0.3092]]}}, "notes_on_the_results": {"notes": ["Through its 6 F, V shares corners with 4 V (V–F–V 147°). That count leaves out Rb.", "The crystal lies 6 meV per atom above another structure of this formula, one built by analogy with a form of RbMnF₄, in space group Pbcm. That structure has a formation energy of −3.214 eV per atom and 15.3 Å³ per atom, and is listed with 24 atoms in its primitive cell. On its own mesh of k-points, that structure's gap is 1.8 eV in r²SCAN+U (a full calculation may find another magnetic order, and a gap that differs by about 1 eV).", "The magnetic order is undecided, since the lowest states are too close to rank with confidence.", "Occupations of the d shells' natural orbitals, out of 1 for each spin, with U = 1 eV on V: V, majority 0.99 × 2, 0.23, 0.16, 0.13 and minority 0.20, 0.15, 0.10, 0.07, 0.06.", "The electrons with a U may settle in several states, and this is the lowest that a search found in this cell.", "The band gap is indirect, from Γ to a point near k = (0.4, 0, −0.4). Both edges of the gap belong to the majority spin. The least direct gap within one spin lies at Γ. Here k is in the reciprocal axes of the conventional cell."]}, "run_times": {"relaxation_and_ground_state": ["The learned potential PET-OMat, first guess at the structure, which DFT may not use (12 atoms): 9 s on 4 vCPUs (AMD EPYC).", "r²SCAN+U single point, 14 runs: from 9 s (12 atoms, 32 k-points, spin-polarised, light settings) to 45 s (24 atoms, 16 k-points, spin-polarised, light settings) on 4 vCPUs (Intel Xeon), summing to 6.0 min.", "r²SCAN+U single point, 4 runs (spin-polarised): from 11 s (12 atoms, 200 k-points) to 29 s (24 atoms, 100 k-points) on 16 vCPUs (Intel Xeon), summing to 64 s.", "r²SCAN+U search for the lowest filling of the orbitals, 2 runs (12 atoms, 15 k-points, spin-polarised, light settings): 11 to 72 s each on 4 vCPUs (Intel Xeon).", "r²SCAN+U relaxation (12 atoms, 60 k-points, spin-polarised, 8 steps): 17 s on 16 vCPUs (Intel Xeon).", "r²SCAN+U single point with band energies, 2 runs (12 atoms, 200 k-points, spin-polarised): 13 s (bands at 88 k-points) and 14 s (bands at 24 k-points) on 16 vCPUs (Intel Xeon).", "Together these used 59 vCPU-minutes."]}}